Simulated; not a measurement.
{"formula": "La2RuPd", "space_group": "P4/mmm", "property": "relaxed structure and formation energy", "method": {"name": "r²SCAN", "program": "dft", "known_error": "On alloys and other crystals with few anions or none in our tests, it missed measured formation enthalpies by 0.05 eV per atom and volumes by 1.5% on average. Its competing phases and elements may have used any of our builds. Put on one zero, their energies agreed within 0.13 meV per atom in nine of ten, but about one magnetic run in fifty ended in another state."}, "notes": ["A learned potential took the relaxation's first steps, and DFT finished it. No distortion of lower symmetry was looked for, except any that an order of spins or orbitals brings, so the crystal may be unstable against one.", "The hull is built from a list of measured and predicted phases of these elements, in the same method. Most of those were relaxed by a learned potential and then loosely by DFT, which in a few left the potential's cell as it was.", "In our tests the cohesive energies of 22 transition metals missed by 0.4 eV per atom on average, and a compound carries its elements' errors in proportion.", "The states at the Fermi level are averaged over about 0.1 eV.", "The formation energy is relative to double hcp La, hcp Ru and fcc Pd (ferromagnetic in r²SCAN, unlike the real metal; the moments lower that metal by about 10 meV per Pd atom)."], "structure": {"cell": {"a": 3.558, "c": 7.423}, "sites": [["La", "2g", 0, 0, 0.2381], ["Ru", "1c", 0.5, 0.5, 0], ["Pd", "1d", 0.5, 0.5, 0.5]], "relaxed_in": "r²SCAN", "before_relaxation": {"source": "a calculated one from the Alexandria database", "space_group": "P4/mmm", "cell": {"a": 3.557, "c": 7.466}, "sites": [["La", "2g", 0, 0, 0.2392], ["Ru", "1c", 0.5, 0.5, 0], ["Pd", "1d", 0.5, 0.5, 0.5]]}}, "values": {"formation_energy_eV_per_atom": -0.486, "energy_above_hull_meV_per_atom": 58, "cohesive_energy_eV_per_atom": 5.05, "band_gap_eV": 0.0, "states_at_fermi_level_per_eV_per_atom": 0.25, "unenhanced_sommerfeld_coefficient_mJ_per_K2_per_mol_of_atoms": 0.58, "density_g_per_cm3": 8.58, "volume_Å3_per_atom": 23.49, "magnetic_order": "none", "dimensions_of_bonding": 3, "is_polar": false, "nearest_neighbours_Å": {"La–Ru": 3.07, "La–Pd": 3.18}, "neighbours": {"La": "4 Ru at 3.07 Å, 4 Pd at 3.18 Å and 6 La (1 at 3.53, 4 at 3.56 and 1 at 3.89 Å)", "Ru": "8 La at 3.07 Å and 4 Ru at 3.56 Å", "Pd": "8 La at 3.18 Å and 4 Pd at 3.56 Å"}, "shortest_distances_of_other_pairs_Å": {"Ru–Pd": 3.71}, "lowest_mixture_of_other_formulas": [{"formula": "LaPd", "space_group": "Cmcm", "share_of_atoms": 0.5, "formation_energy_eV_per_atom": -0.844, "structure_is_from": "the Materials Project"}, {"formula": "LaRu", "space_group": "P6_3/mmc", "share_of_atoms": 0.5, "formation_energy_eV_per_atom": -0.244, "structure_is_from": "OQMD"}], "energy_above_that_mixture_meV_per_atom": 58}, "notes_on_the_results": {"notes": ["Another structure of this formula, one from the Materials Project in space group Fm-3m, lies 48 meV per atom above the crystal.", "No lower state came from starting with parallel or opposed spins.", "Its electrons could fill whole bands, but these overlap the next by at least 0.86 eV."]}, "run_times": {"relaxation_and_ground_state": ["The learned potential PET-MAD, first guess at the structure, which DFT may not use (4 atoms): 9 s on 4 vCPUs (AMD EPYC).", "r²SCAN single point, 11 runs: from 5 s (4 atoms, 384 k-points, light settings) to 23 s (8 atoms, 192 k-points, spin-polarised, light settings) on 4 vCPUs (AMD EPYC), summing to 2.1 min.", "r²SCAN relaxation (4 atoms, 432 k-points, 5 steps): 16 s on 4 vCPUs (AMD EPYC).", "r²SCAN relaxation (4 atoms, 2,250 k-points, 5 steps): 12 s on 16 vCPUs (AMD EPYC).", "r²SCAN single point with band energies, 3 runs (4 atoms, 486 k-points): from 8 s (bands at 17 k-points) to 15 s (bands at 214 k-points) on 4 vCPUs (AMD EPYC), summing to 33 s.", "r²SCAN single point with band energies (4 atoms, 486 k-points, bands at 681 k-points): 8 s on 16 vCPUs (AMD EPYC).", "Together these used 18 vCPU-minutes."]}}